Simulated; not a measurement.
{"property": "adsorption energy", "adsorbate": "HF", "adsorbate_name": "hydrogen fluoride", "adsorbate_formula": "HF", "surface": "Ir(111), with a quarter layer of O in fcc hollows (2×2)", "series": ["Adsorption of the hydrides of C, N, O and F on Ir(111), with a quarter layer of O in fcc hollows (2×2), changing the element", "Adsorption of the hydrogen halides on Ir(111), with a quarter layer of O in fcc hollows (2×2), changing the halogen", "Adsorption of fluorinating gases on Ir(111), with a quarter layer of O in fcc hollows (2×2), changing the gas", "Adsorption of HF on metals with adsorbed O, changing the metal, with its usual cover of O"], "definition": "The energy of the slab with one adsorbate, less those of the relaxed clean slab and the free adsorbate, so that a negative one means binding. It has no zero-point, thermal or spin–orbit term.", "method": "Plane-wave PAW DFT, with a dipole correction and Gaussian smearing of 0.2 eV, extrapolated to none. r²SCAN+rVV10 relaxed the slabs at a cutoff of 570 eV with a shifted 2×2 mesh, and their energies are single points with a shifted 3×3 mesh. rev-vdW-DF2 and vdW-DF2 each relaxed the lowest structure and its references again, with no search of its own (so a looser form may be lower in it) and with the slab scaled to its own lattice, at 510 eV (570 for vdW-DF2). The free adsorbate is in a box, at Γ with 0.01 eV of smearing. The DFT code's cutoffs are the middle of a smooth edge, and its single points have its search for lower electronic states. The slab's runs have no spin.", "slab": "The slab was cut from the bulk crystal, with 4 atomic layers. The lowest 2 are held at the bulk's places. Its cell has 64 Ir and 4 O, and one adsorbate on one side, which is 0.98 per nm².", "search": "The learned potential PET-MAD with D3 and another learned potential proposed poses from 208 starts and 24 further moves. DFT took a few steps in 13 trials, and went on to relax 5. The search was for the whole molecule, and didn't look for its reactions, whose products may lie much lower. Starts were put in contact, so a barrier may lie between the gas and a structure here.", "known_errors": "This sort of face wasn't checked against measurements. On others r²SCAN+rVV10 mostly bound small adsorbates too strongly, with mean errors of 23% for atoms, radicals and CO on bare metals, 31% for other molecules there and 41% on bare conducting compounds. Against the RPA on its own structures, on Cu, Ru, Mo and TiN, r²SCAN+rVV10 bound molecules more strongly by 0.42 eV on average (44%, in 38 cases), and atoms and radicals by 0.45 eV (12%, in 17). rev-vdW-DF2 did so by 21% and 13%. In 70 random cases, two searches that were at least as thorough as this one differed by over 0.05 eV in five (by up to 1.2 eV, or about 50%), and in a sixth only one of them found a minimum with the molecule whole. So a lower structure is missed in a few per cent or more. In 25 cases, 1.3 to 2 times the area moved the energy by 0.02 eV on average (1%), and 0.19 at most. On ten metallic faces two more held layers moved CO's and O's energies by 0.06 eV on average (2%), and by 0.13 at most. ", "adsorption_energy_eV": {"r²SCAN+rVV10": -0.39, "rev-vdW-DF2": -0.26, "vdW-DF2": -0.27}, "agreement": "The 3 functionals agree on the sign. They span 0.13 eV, or 33% of r²SCAN+rVV10's value.", "lower_product_from_another_start": {"about": "So in r²SCAN+rVV10 the whole adsorbate is at best metastable. The barrier to this wasn't calculated and may be high, and other products may lie lower.", "binding": "It is split into F (bonded to the surface's Ir) and H (bonded to the surface's O). Within the adsorbate 1 F–H bond opened. Within the slab 1 Ir–O bond opened.", "energy_from_the_same_zero_eV": {"r²SCAN+rVV10": -0.53, "rev-vdW-DF2": -0.38, "vdW-DF2": -0.25}}, "in_r²SCAN+rVV10": {"geometry": {"about": "A bond here is a distance within 0.4 Å of the sum of two covalent radii, or 0.3 Å with H, and a partial one within about 0.7 Å.", "binding": "Its F is near enough to the surface's Ir for a long or partial bond. It donates 1 hydrogen bond.", "bonds_to_the_surface": {"adsorbate F to surface Ir": {"ang": [2.57], "bond_index_ICOBI": [0.07]}}, "hydrogen_bonds_ang": [{"adsorbate F–H···O": 1.95}], "height_of_its_lowest_F_over_the_outermost_O_ang": 1.25, "its_most_changed_bonds_free_and_adsorbed_ang": {"F–H": [[0.921, 0.939]]}, "largest_move_in_the_slab_but_for_H_ang": {"O": 0.07}, "shortest_distance_to_its_periodic_images_ang": 10.05}, "parts_of_the_energy_eV": {"straining_the_slab": 0.04, "straining_the_adsorbate": 0.01, "joining_the_two_in_those_shapes": -0.44}, "rVV10's_term_within_the_whole_eV": -0.12, "bader_charges_e": {"net_on_the_adsorbate's_atoms": 0.01, "at_its_closest_bonds_before_and_after": {"adsorbate F": [-0.72, -0.73], "surface Ir": [-0.06, 0.04]}}, "dipole_of_the_free_adsorbate_debye": 1.79, "work_function_clean_and_covered_eV": [5.76, 5.71], "d_band_centre_of_the_clean_site_from_the_fermi_level_eV": {"Ir": -2.27}, "vibrations": {"about": "Harmonic and unscaled. The slab is fixed. Modes against the surface are rough, and those under 100 cm⁻¹ aren't listed.", "free_per_cm": [4092], "adsorbed_per_cm": [3709, 640, 436, 136], "change_of_zero_point_energy_on_adsorption_eV": 0.06}, "structure": {"about": "In Å, from the slab's nearest atom, with z along the outward normal.", "cell_ang": [[10.844, 0.0, 0.0], [-5.422, 9.391, 0.0], [0.0, 0.0, 25.0]], "adsorbate": ["F -0.01 2.53 1.22", "H -0.01 1.60 1.12"], "nearest_atoms_of_the_slab": ["O 0.00 0.00 0.00", "Ir 0.00 3.08 -1.29", "Ir -1.42 0.76 -1.26", "Ir 1.42 0.76 -1.26", "O -2.71 4.65 -0.05", "O 2.71 4.65 -0.04", "Ir -2.72 3.01 -1.24", "Ir 2.72 3.01 -1.24", "Ir 0.00 -1.66 -1.24", "Ir -1.29 5.47 -1.24"]}}, "as_the_other_functionals_relaxed_it": {"rev-vdW-DF2": {"lattice_longer_by_percent": 0.6, "binding": "No atom of it is within bonding distance of the surface. It donates 1 hydrogen bond.", "distance_from_its_F_to_Ir_ang": 2.83}, "vdW-DF2": {"lattice_longer_by_percent": 4.0, "binding": "No atom of it is within bonding distance of the surface. It donates 1 hydrogen bond.", "distance_from_its_H_to_Ir_ang": 3.19}}, "orbital_levels_from_the_vacuum_eV": {"about": "An empty level within 1.2 eV of the vacuum is left out.", "r²SCAN+rVV10": {"free_adsorbate": {"highest_filled": -10.07}}}, "runs_below": "They are those on the slab with its adsorbate, and any that ran out of memory. The references' had like inputs, and are left out with their warnings. The first steps were stopped after six on purpose, which the DFT code can call a failure.", "run_times": ["relaxations with a learned potential, and not DFT (70 atoms): 22 s on one shared H100.", "search for poses with the learned potential PET-MAD-S 1.6.0 and D3 (70 atoms): 472 s on 16 vCPUs (Intel Xeon).", "r²SCAN+rVV10 first steps from several poses in the DFT code, 4 runs (70 atoms): 317 to 902 s each on 8 vCPUs (AMD EPYC, Intel Xeon).", "r²SCAN+rVV10 relaxation, 4 runs (70 atoms): 112 to 253 s each on 8 vCPUs (AMD EPYC).", "r²SCAN+rVV10 forces at displaced structures, for vibrations, in the DFT code (70 atoms): 743 s on 8 vCPUs (AMD EPYC).", "r²SCAN+rVV10 single point, 2 runs (70 atoms): 584 to 824 s each on 8 vCPUs (AMD EPYC, Intel Xeon).", "rev-vdW-DF2 relaxation, 2 runs (70 atoms): 207 to 213 s each on 8 vCPUs (Intel Xeon).", "rev-vdW-DF2 single point, 2 runs (70 atoms): 77 to 88 s each on 8 vCPUs (AMD EPYC).", "vdW-DF2 relaxation, 2 runs (70 atoms): 373 to 379 s each on 8 vCPUs (AMD EPYC, Intel Xeon).", "vdW-DF2 single point, 2 runs (70 atoms): 152 to 156 s each on 8 vCPUs (Intel Xeon)."]}